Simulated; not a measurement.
{"property": "how strain changes a hop's barrier", "host": "α-Al2O3", "formula": "Al2O3", "defect": "S on a site of O paired with a vacancy of O", "symbol": "S_O–v_O", "method": "Plane-wave PAW DFT, in a supercell of 190 sites with one k-point away from Γ, Gaussian smearing of 0.01 eV and no symmetry, at 0 K and without vibrations, dispersion or spin–orbit coupling. The starts are the lowest form and the highest saddle of the lowest path for long-range travel that a search with elastic bands had found in r²SCAN, without strain and with an older build. That path keeps the vacancy within 4.0 Å of the guest. r²SCAN relaxed the atoms to 0.005 eV/Å without strain, and to 0.01 at each strain of the series. The saddle, to twice those forces, came from a minimum-mode search that tested its curvature and order once but not its ends, and was mostly followed by relaxations across that mode and our own Newton steps along it. HSE06, PBEsol and DD-r²SCAN each moved the atoms again, without strain. Each method has its own lattice and elastic constants, and its cutoff's middle is 570 eV in r²SCAN, 510 eV in HSE06, 510 eV in PBEsol and 570 eV in DD-r²SCAN. DD-r²SCAN is a dielectric-dependent global hybrid on r²SCAN, whose 32.2% of exact exchange is the inverse of r²SCAN's optical permittivity. Each relaxed cell was searched for lower electronic states. A strained one starts from the unstrained structure and magnetic order, so another form may come lower under strain. Dipoles come from the stress less the perfect supercell's, averaged over the defect's own symmetry.", "known_error": "This kind missed its check against measurements. The main methods missed five measured migration volumes, all small, by 93% of their mean size on average. Only one was in a host with a gap, germanium, where r²SCAN has the right sign but over twice the size. No saddle's anisotropy was checked. A migration volume can depend on the supercell's size, mostly in oxides and Ge. In r²SCAN a larger supercell changed 13 of 77 migration volumes by over 10% and 0.5 Å³, with a median of 19% among those. Ten of them were among the 32 in oxides, and two among the five in Ge.", "definitions": "Strain and stress are positive in tension. The conventional cell's a lies along x and its b in the plane of x and y, and tensors are listed as xx, yy, zz, yz, xz and xy. The elastic dipole is minus the formation energy's slope in the strain, with the atoms' chemical potentials fixed. The relaxation volume is that energy's slope in the pressure, where 1 Å³ is 6.24 meV/GPa. It's the crystal's change of volume at a fixed number of sites. An atom's listed neighbours are only its nearest, and may leave out bonds that are over about a tenth longer. So these volumes and the series leave out the new site that a vacancy's atom may take elsewhere, which its formation volume and enthalpy would include. The barrier is the saddle's energy over the lowest form's, which needn't lie beside it, and leaves out the defect's formation. The migration dipole is the saddle's less the mean over the lowest form's orientations, and a positive migration volume means that pressure raises the barrier. Under biaxial strain the crystal is a film on the named plane with a free face, and under uniaxial stress a bar along the named direction with free sides, both by linear elasticity. Slopes are for the printed orientation under each equivalent plane or direction. The series takes at each sign the one that lowers the energy most, as if the defect could turn, and does so for the form and the saddle separately, so it gives the easiest copy of this hop, which needn't be enough for long-range travel. The barrier's slopes hold only while a strain splits the lowest form's orientations by less than kT.", "notes": ["Another saddle on the path lay within 0.15 eV of this one, and could become the highest under strain.", "Another form lay within 0.15 eV of the lowest, and could fall below it under strain.", "This charge needn't be the stable one at a given Fermi level.", "The series changes the barrier by more than the margin at which the search met another path's top. No such rival was strained, so at the larger strains this needn't be the barrier to travel.", "Without strain, one such path runs only within one plane, or any equivalent one, and the search found none as low that spreads further.", "In r²SCAN the program doubted the state or energy of the saddle (replaced_spins).", "PBEsol has no value for the saddle, since its spin was shared out differently.", "In r²SCAN the search for lower electronic states lowered the saddle by 0.13 eV, and the values are for that lower state."], "host_crystal": {"space_group": "R-3c", "a_b_c_Å": {"r²SCAN": [4.759, 4.759, 12.996], "HSE06": [4.753, 4.753, 12.98], "PBEsol": [4.774, 4.774, 13.014], "DD-r²SCAN": [4.719, 4.719, 12.89]}, "volume_per_atom_Å3": {"r²SCAN": 8.5, "HSE06": 8.46, "PBEsol": 8.56, "DD-r²SCAN": 8.29}, "bulk_modulus_GPa": {"r²SCAN": 255, "HSE06": 258, "PBEsol": 242, "DD-r²SCAN": 277}, "elastic_constants_in_r²SCAN_GPa": {"C11": 499, "C12": 162, "C13": 119, "C14": 22, "C24": -22, "C33": 503, "C44": 150, "C56": 22, "C66": 168}, "band_gap_eV": {"r²SCAN": 7.15, "HSE06": 8.17, "PBEsol": 6.04, "DD-r²SCAN": 10.51}, "gap_under_pressure_meV_per_GPa": {"r²SCAN": 49.6, "HSE06": 51.3, "PBEsol": 49.4, "DD-r²SCAN": 50.2}}, "lowest_form": {"charge": 0, "net_spin_μB": 0, "structure_in_r²SCAN": {"point_group_within_0.1_Å": "1", "in_words": "One S has 4 Al at 2.11 to 2.22 Å, and lies 0.19 Å from a site of O, which in the perfect crystal has 4 neighbours at a mean 1.91 Å. A site of O, which in the perfect crystal has 4 neighbours at a mean 1.91 Å, is empty, with 1 Al at 1.42 Å, 1 Al at 1.86 Å and 2 Al at 2.03 to 2.06 Å from its middle. The host's other largest moves are Al by 0.58 Å.", "nearest_atoms_Å": ["S -1.20 -0.60 -0.02", "Al 0.04 1.00 -0.69", "Al 1.95 2.08 0.87", "Al 1.97 -0.69 1.38", "Al 1.98 -0.72 -1.34", "Al -0.32 -2.23 0.98", "Al -2.88 -0.58 -1.44", "Al -2.88 -0.69 1.42"]}, "Bader_charges_and_volumes_in_r²SCAN": "S -1.68 e and 18.9 Å³; the perfect host's Al +2.60 e and 3.1 Å³; the perfect host's O -1.73 e and 12.1 Å³", "elastic_dipole_eV": {"r²SCAN": [18.8, 22.6, 18.9, -6.0, 1.1, -2.9], "HSE06": [18.7, 22.5, 18.7, -5.9, 1.1, -2.9], "PBEsol": [17.2, 20.9, 17.1, -5.7, 1.0, -2.6], "DD-r²SCAN": [20.2, 24.0, 20.0, -6.6, 1.0, -3.0]}, "relaxation_volume_Å3": {"r²SCAN": 12.6, "HSE06": 12.4, "PBEsol": 12.2, "DD-r²SCAN": 12.4}}, "saddle": {"charge": 0, "net_spin_μB": 0, "structure_in_r²SCAN": {"point_group_within_0.1_Å": "1", "in_words": "One S has 4 Al at 2.11 to 2.23 Å, and lies 0.15 Å from a site of O, which in the perfect crystal has 4 neighbours at a mean 1.91 Å. One O lies between the sites, with 2 Al at 1.75 to 1.85 Å. A site of O, which in the perfect crystal has 4 neighbours at a mean 1.91 Å, is empty, with 1 Al at 1.77 Å and 3 Al at 1.96 to 2.04 Å from its middle. A site of O, which in the perfect crystal has 4 neighbours at a mean 1.91 Å, is empty, with 1 Al at 1.55 Å and 3 Al at 1.92 to 2.13 Å from its middle. The host's other largest moves are Al by 0.51 Å. The largest moments, in μB, are -0.16 on Al, 0.14 on Al and 0.14 on Al.", "nearest_atoms_Å": ["S -0.61 -2.02 -0.85", "O 0.06 0.49 0.24", "Al 0.38 -0.24 -1.43", "Al 0.15 2.21 0.56", "Al 0.15 -0.61 2.08", "Al -2.23 0.67 0.14", "Al 2.57 0.68 2.75", "Al 2.65 0.74 0.06", "Al 0.33 -3.61 0.17", "Al 0.18 2.21 -2.21", "Al -2.26 -1.97 -2.25", "Al -2.28 -2.10 0.62"]}, "Bader_charges_and_volumes_in_r²SCAN": "S -1.67 e and 18.5 Å³; O -1.97 e and 13.9 Å³", "elastic_dipole_eV": {"r²SCAN": [31.3, 28.3, 23.6, -4.9, -0.7, 0.1], "HSE06": [31.2, 28.5, 23.0, -5.2, -0.6, 0.1], "DD-r²SCAN": [32.8, 29.1, 26.2, -4.7, -1.0, 0.1]}, "relaxation_volume_Å3": {"r²SCAN": 17.3, "HSE06": 17.1, "DD-r²SCAN": 16.9}}, "hop": {"largest_moves_between_its_ends": "O by (-1.6, 0.2, -2.2) Å", "barrier_eV": {"r²SCAN": 4.79, "HSE06": 4.92, "DD-r²SCAN": 5.19}, "migration_dipole_eV": {"r²SCAN": [10.6, 7.6, 4.7, -4.9, -0.7, 0.1], "HSE06": [10.6, 7.9, 4.3, -5.2, -0.6, 0.1], "DD-r²SCAN": [10.7, 7.0, 6.2, -4.7, -1.0, 0.1]}, "migration_volume_Å3": {"r²SCAN": 4.7, "HSE06": 4.7, "DD-r²SCAN": 4.6}, "slopes_of_the_barrier": {"meV_per_%_of_biaxial_strain": {"(0 0 1)": {"r²SCAN": -159, "HSE06": -164, "DD-r²SCAN": -147}}, "meV_per_%_of_strain_under_uniaxial_stress": {"[1 0 0]": {"r²SCAN": -85, "HSE06": -85, "DD-r²SCAN": -84}, "[0 1 0]": {"r²SCAN": -40, "HSE06": -42, "DD-r²SCAN": -33}, "[1 1 0]": {"r²SCAN": -44, "HSE06": -45, "DD-r²SCAN": -38}}}, "classical_rates_with_an_assumed_prefactor_of_1e13_per_s": {"at_400_°C": {"log10_of_hops_per_s": {"r²SCAN": -22.9, "HSE06": -23.8, "DD-r²SCAN": -25.8}, "factor_at_1_GPa_of_pressure": {"r²SCAN": 0.6, "HSE06": 0.61, "DD-r²SCAN": 0.61}, "range_of_the_methods_in_decades": 2.9}, "at_1000_°C": {"log10_of_hops_per_s": {"r²SCAN": -6.0, "HSE06": -6.5, "DD-r²SCAN": -7.5}, "factor_at_1_GPa_of_pressure": {"r²SCAN": 0.76, "HSE06": 0.77, "DD-r²SCAN": 0.77}, "range_of_the_methods_in_decades": 1.6}}}, "agreement_of_the_methods": "Each of the defect's volumes and slopes has 3 to 4 methods. Of the 7 that aren't close to zero, they agree on every sign, and their range is a median 3% of the largest size.", "series_in_r²SCAN": {"hydrostatic_pressure": {"volume_change_%": [-1.5, 0.0, 1.5], "pressure_GPa": [3.96, 0.0, -3.71], "lowest_form": {"change_in_formation_energy_meV": [301, 0, -301], "mean_distance_from_S_to_its_4_nearest_Al_Å": [2.152, 2.163, 2.175], "mean_distance_from_an_empty_site_of_O_to_its_neighbours_Å": [1.829, 1.842, 1.856]}, "saddle": {"change_in_formation_energy_meV": [411, 0, -417], "mean_distance_from_S_to_its_4_nearest_Al_Å": [2.143, 2.155, 2.168], "mean_distance_from_an_empty_site_of_O_to_its_neighbours_less_any_that_has_left_its_site_Å": [1.913, 1.927, 1.942]}, "barrier_eV": [4.904, 4.794, 4.678]}, "biaxial_strain_on_(0 0 1)": {"strain_%": [-2.0, -1.0, 0.0, 1.0, 2.0], "stress_GPa": [-12.97, -6.27, 0.0, 5.85, 11.31], "volume_change_per_unit_strain": 1.53, "lowest_form": {"change_in_formation_energy_meV": [639, 322, 0, -327, -660], "mean_distance_from_S_to_its_4_nearest_Al_Å": [2.138, 2.15, 2.163, 2.176, 2.19], "mean_distance_from_an_empty_site_of_O_to_its_neighbours_Å": [1.815, 1.828, 1.842, 1.857, 1.871]}, "saddle": {"change_in_formation_energy_meV": [920, 472, 0, -497, -1021], "mean_distance_from_S_to_its_4_nearest_Al_Å": [2.133, 2.144, 2.155, 2.166, 2.178], "mean_distance_from_an_empty_site_of_O_to_its_neighbours_less_any_that_has_left_its_site_Å": [1.897, 1.911, 1.927, 1.944, 1.96]}, "barrier_eV": [5.074, 4.943, 4.794, 4.624, 4.432]}, "uniaxial_stress_along_[1 0 0]_unless_another_is_named": {"strain_%": [-1.0, 0.0, 1.0], "stress_GPa": [-4.31, 0.0, 4.23], "volume_change_per_unit_strain": 0.54, "lowest_form": {"direction": ["[1 1 0]", null, "[0 1 0]"], "change_in_formation_energy_meV": [85, 0, -158], "mean_distance_from_S_to_its_4_nearest_Al_Å": [2.16, 2.163, 2.168], "mean_distance_from_an_empty_site_of_O_to_its_neighbours_Å": [1.837, 1.842, 1.852]}, "saddle": {"direction": ["[0 1 0]", null, "[1 0 0]"], "change_in_formation_energy_meV": [150, 0, -210], "mean_distance_from_S_to_its_4_nearest_Al_Å": [2.152, 2.155, 2.161], "mean_distance_from_an_empty_site_of_O_to_its_neighbours_less_any_that_has_left_its_site_Å": [1.923, 1.927, 1.935]}, "barrier_eV": [4.859, 4.794, 4.742]}}, "run_times": ["r²SCAN relaxation and search for lower states of the perfect supercell, in the DFT code (190 atoms): 118 s on 8 vCPUs (AMD EPYC).", "r²SCAN relaxation and search for lower states, in the DFT code (189 atoms): 170 s on 8 vCPUs (AMD EPYC).", "r²SCAN relaxations and searches for lower states under strain of the perfect supercell, in the DFT code, 5 runs (190 atoms): 191 to 291 s each on 8 vCPUs (AMD EPYC).", "r²SCAN relaxations and searches for lower states under strain, in the DFT code (189 atoms): 2,368 s on 8 vCPUs (Intel Xeon).", "r²SCAN saddle search and search for lower states, in the DFT code (189 atoms): 7,663 s on 8 vCPUs (Intel Xeon).", "r²SCAN saddle searches and searches for lower states under strain, in the DFT code (189 atoms): 7,840 s on 8 vCPUs (AMD EPYC 9755).", "HSE06 relaxation and search for lower states of the perfect supercell, in the DFT code (190 atoms): 35 s on one H200.", "HSE06 relaxation and search for lower states, in the DFT code (189 atoms): 35 s on one H100.", "HSE06 saddle search and search for lower states, in the DFT code (189 atoms): 122 s on one H100.", "PBEsol relaxation and search for lower states of the perfect supercell, in the DFT code (190 atoms): 55 s on 8 vCPUs (AMD EPYC).", "PBEsol relaxation and search for lower states, in the DFT code (189 atoms): 256 s on 8 vCPUs (Intel Xeon).", "PBEsol saddle search and search for lower states, in the DFT code (189 atoms): 1,271 s on 8 vCPUs (AMD EPYC).", "DD-r²SCAN relaxation and search for lower states of the perfect supercell, in the DFT code (190 atoms): 36 s on one H200.", "DD-r²SCAN relaxation and search for lower states, in the DFT code (189 atoms): 37 s on one H100.", "DD-r²SCAN saddle search and search for lower states, in the DFT code (189 atoms): 173 s on one H100."]}